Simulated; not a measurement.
{"formula": "MgPd2PtO6", "space_group": "Cmmm", "property": "lattice thermal conductivity", "of": {"temperature_K": 600}, "method": {"name": "the phonons' Boltzmann equation with three-phonon, four-phonon and isotope scattering but none by electrons, and wave-like tunnelling between branches, on forces from r²SCAN", "program": "The DFT code, phono3py 4.13 and FourPhonon 1.3, with our own scripts for the force constants", "known_error": "In our test of r²SCAN near 300 K on 44 crystals that are bonded in three dimensions, it lay typically 13% above single crystals' measured values and 50% above polycrystals', and one in ten was off by a factor of 2. None of those was a metal or a magnet, or held hydrogen."}, "notes": ["The conductivity is a mean over directions, for the perfect lattice as it is at 0 K, whether or not that survives to this temperature.", "The force constants were fitted to the forces in 128 randomly displaced supercells, without the long-range forces of Born charges, which need a gap.", "In r²SCAN the crystal has no gap, or one of under 0.1 eV. Heat that electrons carry, which is most of a good metal's, is left out, and so is their scattering of phonons. In our test, InAs, InSb and black phosphorus, whose calculated gaps are under 0.1 eV, came within 13% of their measured conductivities. Cu, TiC and θ-TaN came within 15% of the lattice's part in published calculations that have that scattering, but W was 4 times as high. Al was about 2 to 3.5 times as high as published even without it. TiN, HfN, TaC and NbC, which were checked for their high values, were 4 to 9 times as high as published lattice parts.", "The strongest bonds set the cubic forces' share, which says little of a loosely held atom.", "The carriers' medians are weighted by the heat that each mode carries, and that of the free path needn't be the product of the other two. These medians follow whichever modes still carry the heat, so more scattering can raise them.", "Branches are counted from the lowest at each wavevector.", "The phonons' mesh has 910 wavevectors, and a listed mode's share of the heat is that of all its equivalent wavevectors together. The modes nearest Γ also stand for the longer waves that the mesh misses, so their shares, and those of the lowest frequencies, depend on the mesh. The four-phonon rates are sampled at random, so the lifetime and share of a mode that is scattered mostly that way can be far off.", "Tunnelling between branches is in the conductivity, and is left out of the shares of the heat and of the medians.", "The crystal is taken as perfectly ordered, and any mixing of its elements on one kind of site, as in a solid solution, would usually lower the conductivity, and greatly if their masses differ widely.", "An element's sites are numbered in the order in which the structure lists them.", "The heat capacity and the diffusivity too are the vibrations' alone.", "The supercells' electrons are smeared by 0.2 eV, which weakens any anomaly that comes from the Fermi surface.", "Wavevectors q are in the reciprocal axes of the conventional cell. After ≡ comes the shortest equivalent one.", "The values leave out spin–orbit coupling."], "caution": "The crystal's structure or ground state is in some doubt; see the notes after the results.", "values": {"conductivity_W_per_m_K": 11, "conductivity_by_axis_W_per_m_K": {"a": 12, "b": 9.2, "c": 12}, "isotopically_pure_conductivity_W_per_m_K": 11, "conductivity_in_100_nm_grains_W_per_m_K": 6.9, "conductivity_by_axis_within_one_100_nm_grain_W_per_m_K": {"a": 6.5, "b": 6.1, "c": 8.1}, "frequency_below_which_heat_is_carried_in_100_nm_grains_cm-1": {"50%": 102, "90%": 381}, "percent_of_heat_by_the_lowest_three_branches_in_100_nm_grains": 61, "lattice_thermal_diffusivity_mm2_per_s": 3.1, "isochoric_heat_capacity_MJ_per_m3_K": 3.43, "heat_carriers": {"median_free_path_nm": 42, "median_speed_km_per_s": 3.2, "median_lifetime_ps": 12, "percent_of_heat_capacity_that_carries_half_the_heat": 0.9}, "frequency_below_which_heat_is_carried_cm-1": {"50%": 72, "90%": 264}, "percent_of_heat_by_frequency_cm-1": {"0 to 50": 31, "50 to 100": 35, "100 to 150": 13, "150 to 200": 6, "200 to 250": 4, "250 to 300": 3, "300 to 350": 1, "350 to 400": 1, "400 to 450": 1, "450 to 500": 1, "over 500": 4}, "percent_of_heat_by_branch": {"1": 24, "2": 27, "3": 24, "4": 4, "5": 2, "6": 2, "7 to 30": 18}, "modes_that_carry_the_most_heat": [{"branch": 1, "at": "q = (1/7, 0, 0)", "equivalent_wavevectors": 2, "frequency_cm-1": 20, "speed_km_per_s": 3.0, "lifetime_ps": 420, "percent_of_heat": 5.2}, {"branch": 2, "at": "q = (0, 0, 1/13)", "equivalent_wavevectors": 2, "frequency_cm-1": 24, "speed_km_per_s": 2.9, "lifetime_ps": 240, "percent_of_heat": 3.6}, {"branch": 3, "at": "q = (0, 1/5, 0)", "equivalent_wavevectors": 2, "frequency_cm-1": 44, "speed_km_per_s": 6.5, "lifetime_ps": 48, "percent_of_heat": 2.7}, {"branch": 3, "at": "q = (1/7, 0, 1/13)", "equivalent_wavevectors": 4, "frequency_cm-1": 60, "speed_km_per_s": 5.4, "lifetime_ps": 32, "percent_of_heat": 2.5}, {"branch": 2, "at": "q = (1/7, 1/5, 0)", "equivalent_wavevectors": 4, "frequency_cm-1": 33, "speed_km_per_s": 3.5, "lifetime_ps": 70, "percent_of_heat": 2.1}, {"branch": 3, "at": "q = (0, 0, 1/13)", "equivalent_wavevectors": 2, "frequency_cm-1": 45, "speed_km_per_s": 5.1, "lifetime_ps": 41, "percent_of_heat": 1.8}, {"branch": 3, "at": "q = (1/7, 0, 0)", "equivalent_wavevectors": 2, "frequency_cm-1": 43, "speed_km_per_s": 6.3, "lifetime_ps": 33, "percent_of_heat": 1.8}, {"branch": 3, "at": "q = (1/7, 1/5, 1/13)", "equivalent_wavevectors": 8, "frequency_cm-1": 72, "speed_km_per_s": 5.7, "lifetime_ps": 11, "percent_of_heat": 1.7}], "heat_capacity_weighted_anharmonic_linewidth_percent_of_frequency": 2.7, "cubic_forces_at_classical_thermal_displacements_percent_of_harmonic": 18, "four_phonon_percent_of_heat_carrying_phonons_scattering": 15, "tunnelling_percent_of_conductivity": 3}, "structure": {"cell": {"a": 7.094, "b": 9.887, "c": 3.153}, "sites": [["Mg", "2a", 0, 0, 0], ["Pd", "4f", 0.25, 0.25, 0.5], ["Pt", "2b", 0.5, 0, 0], ["O", "4j", 0, 0.149, 0.5], ["O", "8p", 0.2101, 0.3737, 0]], "relaxed_in": "r²SCAN", "starting_structure": "a calculated one from the Open Quantum Materials Database"}, "ground_state": {"method": "r²SCAN", "program": "dft", "energy_above_hull_meV_per_atom": 39, "magnetic_order": "none"}, "notes_on_the_results": {"notes": ["The conductivity would be 23% higher without four-phonon scattering, and 1% lower in the relaxation-time approximation.", "Our own correction for the longest sound waves, which phono3py's mesh samples poorly, gives 13% of the conductivity.", "The grains' walls are taken to scatter every phonon. The conductivity in grains includes 0.38 W/(m K) of tunnelling, which was calculated again with the walls' scattering added to the modes' widths. The values by axis within one grain include tunnelling.", "Tunnelling isn't calculated again for the mean values without four-phonon scattering and with one isotope of each element, but is held at 0.38 W/(m K).", "By the fitted force constants, the lowest optical mode at Γ is 143 cm⁻¹, moving the atoms mostly along c, with 61% of its kinetic energy on Pt and 27% on Pd; and the lowest mode of the waves that double the cell, at the zone-boundary point q = (1, 0, 0) ≡ (0, 1, 0), is 61 cm⁻¹, with 67% of its kinetic energy on Pd and 33% on O (25% on O2). A mode can be low because its atoms are heavy, so these shares needn't show which atom is held most loosely.", "A separate calculation of its harmonic spectrum, by frozen waves, found no imaginary mode at its own wavevectors.", "The remaining notes are on the crystal's structure and ground state.", "In r²SCAN, a gap as narrow as this crystal's is often half the real one, or less.", "Spin–orbit coupling takes the ground state's density of states at the Fermi level from 0.00 to 0.06 per eV per atom."]}, "run_times": {"this_property": ["Drawing of randomly displaced supercells: 2 s on 4 vCPUs (AMD EPYC).", "r²SCAN single point, 132 runs: from 8 s (30 atoms, 48 k-points) to 44 s (50 atoms, 80 k-points) on 16 vCPUs, summing to 44 min.", "phono3py and FourPhonon, phonon Boltzmann transport with three-phonon scattering and randomly sampled four-phonon processes, after a fit of force constants to given forces (10 atoms, 910 three-phonon q-points): 4.8 min on 16 vCPUs (AMD EPYC).", "Together these used 13 vCPU-hours."]}}